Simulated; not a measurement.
{"series": "Adatoms on Co(0001) with Ti in a quarter of its top layer", "what_changes": "the adatom", "about": "These values are gathered from the members' own records, and the series may have further members that aren't given here. A pair of members is compared in the methods that have both. The methods disagree on it if two put it in opposite orders, each by more than any stated margin, and it's otherwise too close to tell if one is within that margin. Signs are counted likewise. A percentage is null where the mean size is within the margin. Agreement between methods doesn't show that they're right.", "quantities": [{"quantity": "barrier for hopping, in the easiest direction, in eV", "methods_and_checks": ["Plane-wave PAW in the DFT code. Sites and paths were searched on a learned potential that was corrected to each member's first method, and were converged in every semilocal one, while any hybrid's values are single points. A barrier for hopping is the highest saddle on the lowest route that was found from the adatom's lowest site to a copy of it, less that site's energy. On flat faces, mostly of metals, r²SCAN+rVV10's barriers have a median error of 26% against 87 measurements, which misses our mark of 20%. No strained, capped, alloyed or partly covered metal was among them."], "members": [{"member": "Co", "RPBE": 0.755, "r²SCAN+rVV10": 0.842}, {"member": "Cu", "RPBE": 0.445, "r²SCAN+rVV10": 0.594}, {"member": "Mo", "RPBE": 1.206, "r²SCAN+rVV10": 0.895}, {"member": "Ru", "RPBE": 0.57, "r²SCAN+rVV10": 0.593}], "agreement": {"margin": 0.02, "r²SCAN+rVV10 against RPBE": {"on_each_member's_sign": {"agree": 4, "disagree": 0}, "on_each_pair's_order": {"agree": 5, "disagree": 0, "too_close_to_tell": 1}, "mean_difference": -0.013, "mean_absolute_difference_as_percent_of_the_mean_size": 19.2, "mean_absolute_difference_in_changes_between_members_as_percent_of_their_mean_size": 58.5}}}, {"quantity": "barrier for exchange with a surface atom, in eV", "methods_and_checks": ["Plane-wave PAW in the DFT code. Sites and paths were searched on a learned potential that was corrected to each member's first method, and were converged in every semilocal one, while any hybrid's values are single points. In an exchange the adatom takes a surface atom's place, and that atom becomes the adatom. On flat faces, mostly of metals, r²SCAN+rVV10's barriers have a median error of 26% against 87 measurements, which misses our mark of 20%. No strained, capped, alloyed or partly covered metal was among them."], "members": [{"member": "Co", "RPBE": 1.266}, {"member": "Mo", "RPBE": 1.599, "r²SCAN+rVV10": 1.564}, {"member": "Ru", "RPBE": 1.123, "r²SCAN+rVV10": 1.087}], "agreement": {"margin": 0.02, "r²SCAN+rVV10 against RPBE": {"on_each_member's_sign": {"agree": 2, "disagree": 0}, "on_each_pair's_order": {"agree": 1, "disagree": 0}, "mean_difference": -0.0355, "mean_absolute_difference_as_percent_of_the_mean_size": 2.6, "mean_absolute_difference_in_changes_between_members_as_percent_of_their_mean_size": 0.2}}}, {"quantity": "adsorption energy, in eV", "methods_and_checks": ["Plane-wave PAW in the DFT code. Sites and paths were searched on a learned potential that was corrected to each member's first method, and were converged in every semilocal one, while any hybrid's values are single points. An adsorption energy is from the clean slab and the free atom, and is negative where the atom binds. Against 26 measured adsorption energies of metal atoms, nearly all on metals, r²SCAN+rVV10's median error is 26% (0.53 eV; always guessing the measured median gives 15%), and it binds too strongly in 21. That misses our mark of 10%."], "members": [{"member": "Co", "RPBE": -3.886, "r²SCAN+rVV10": -4.503}, {"member": "Cu", "RPBE": -2.906, "r²SCAN+rVV10": -3.856}, {"member": "Mo", "RPBE": -4.29, "r²SCAN+rVV10": -4.171}, {"member": "Ru", "RPBE": -4.933, "r²SCAN+rVV10": -5.625}], "agreement": {"margin": 0.02, "r²SCAN+rVV10 against RPBE": {"on_each_member's_sign": {"agree": 4, "disagree": 0}, "on_each_pair's_order": {"agree": 5, "disagree": 1}, "mean_difference": -0.535, "mean_absolute_difference_as_percent_of_the_mean_size": 14.8, "mean_absolute_difference_in_changes_between_members_as_percent_of_their_mean_size": 50.6}}}]}